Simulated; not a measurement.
{"formula": "C15H11N5O", "space_group": "P-1", "property": "relaxed structure and formation energy", "method": {"name": "r²SCAN+rVV10", "program": "dft", "known_error": "On molecular and organic crystals with hydrogen in our tests, none with a Hubbard U, it put 14 formation energies 0.1 eV per atom below their measured enthalpies, and made volumes 5% too small, on average. Its competing phases and elements may have used any of our builds. Put on one zero, their energies agreed within 0.13 meV per atom in nine of ten, but about one magnetic run in fifty ended in another state."}, "notes": ["The hull is built from a list of measured and predicted phases of these elements, in the same method. Most of those were relaxed by a learned potential and then loosely by DFT, which in a few left the potential's cell as it was.", "The formation energy leaves out zero-point energy, which matters with so much hydrogen.", "The cohesive energy is relative to free atoms, and not to free molecules.", "An organic compound can lie far above the hull and still keep, since its bonds change only over high barriers.", "The groups are judged by their atoms' distances, and leave out bonds to metals.", "A label such as C1 counts that element's sites, in the structure's order.", "The formation energy is relative to graphite, H₂ molecules, O₂ molecules and N₂ molecules.", "Our list of phases has no other structure of this formula, so none was compared.", "In a crystal of molecules, the gap in r²SCAN+rVV10 was typically 35 to 45% narrower than by G₀W₀ in our tests."], "values": {"formation_energy_eV_per_atom": 0.083, "energy_above_hull_meV_per_atom": 336, "cohesive_energy_eV_per_atom": 5.17, "band_gap_eV": 2.17, "gap_is_direct": false, "least_direct_gap_eV": 2.21, "density_g_per_cm3": 1.51, "volume_Å3_per_atom": 9.52, "magnetic_order": "none", "covalent_groups_of_non_metals_per_formula_unit": {"C15H11N5O": 1}, "dimensions_of_bonding": 0, "is_polar": false, "nearest_neighbours_Å": {"C–H": 1.08, "N–N": 1.3, "C–N": 1.32, "C–C": 1.36, "O–N": 1.36}, "neighbours": {"C1": "1 H at 1.08 Å, 1 N at 1.34 Å and 1 C at 1.38 Å (N–C–C 105°)", "C2, C5, C6, C7, C9, C12, C13 and C15": "1 H at 1.08 Å and 2 C at 1.36 to 1.44 Å (C–C–C 117 to 123°)", "C3 and C11": "3 C at 1.38 to 1.51 Å", "C4": "2 H at 1.09 Å (109° apart), 1 N at 1.45 Å and 1 C at 1.51 Å (N–C–C 112°)", "C8, C10 and C14": "1 N at 1.32 to 1.36 Å and 2 C at 1.38 to 1.45 Å", "H1, H2, H3, H4, H5, H6, H7, H8, H9, H10 and H11": "1 C at 1.08 to 1.09 Å", "O": "2 N at 1.36 and 1.37 Å (113° apart)", "N1": "2 C at 1.34 and 1.45 Å and 1 N at 1.35 Å", "N2": "2 N at 1.30 and 1.35 Å (107° apart)", "N3 and N5": "1 C at 1.32 Å and 1 O at 1.36 to 1.37 Å (C–N–O 105°)", "N4": "1 N at 1.30 Å and 1 C at 1.36 Å (N–N–C 109°)"}, "lowest_mixture_of_other_formulas": [{"formula": "C", "share_of_atoms": 0.422}, {"formula": "NH3", "space_group": "P2_13", "share_of_atoms": 0.25, "formation_energy_eV_per_atom": -0.365, "structure_is_from": "the Materials Project"}, {"formula": "NH4CH2O2N", "space_group": "Ibam", "share_of_atoms": 0.172, "formation_energy_eV_per_atom": -0.731, "structure_is_from": "the Materials Project"}, {"formula": "C3H6N6", "space_group": "P2_1/c", "share_of_atoms": 0.156, "formation_energy_eV_per_atom": -0.23}], "energy_above_that_mixture_meV_per_atom": 336}, "structure": {"cell": {"a": 5.66, "b": 9.916, "c": 11.371, "alpha": 89.61, "beta": 101.1, "gamma": 103.12}, "sites": [["C", "2i", 0.01, 0.151, 0.1337], ["C", "2i", 0.0547, 0.667, 0.439], ["C", "2i", 0.0939, 0.8762, 0.6099], ["C", "2i", 0.1204, 0.9936, 0.6985], ["C", "2i", 0.122, 0.2277, 0.4188], ["C", "2i", 0.1406, 0.3323, 0.5032], ["C", "2i", 0.1835, 0.365, 0.9584], ["C", "2i", 0.2012, 0.1559, 0.0731], ["C", "2i", 0.2707, 0.7702, 0.468], ["C", "2i", 0.2745, 0.454, 0.872], ["C", "2i", 0.2814, 0.2507, 0.9832], ["C", "2i", 0.2912, 0.873, 0.5543], ["C", "2i", 0.4404, 0.6918, 0.1608], ["C", "2i", 0.4622, 0.427, 0.8131], ["C", "2i", 0.4684, 0.2235, 0.9229], ["H", "2i", 0.0412, 0.5843, 0.3743], ["H", "2i", 0.0452, 0.387, 0.0046], ["H", "2i", 0.0548, 0.0806, 0.6549], ["H", "2i", 0.1245, 0.7871, 0.8685], ["H", "2i", 0.2751, 0.2294, 0.374], ["H", "2i", 0.3077, 0.414, 0.5233], ["H", "2i", 0.3144, 0.0302, 0.7415], ["H", "2i", 0.3013, 0.7153, 0.2057], ["H", "2i", 0.4258, 0.7696, 0.425], ["H", "2i", 0.4626, 0.9506, 0.5808], ["H", "2i", 0.4653, 0.8697, 0.0554], ["O", "2i", 0.3642, 0.6133, 0.7502], ["N", "2i", 0.0245, 0.0476, 0.2093], ["N", "2i", 0.2138, 0.9899, 0.1985], ["N", "2i", 0.2163, 0.5699, 0.832], ["N", "2i", 0.3198, 0.055, 0.1157], ["N", "2i", 0.4851, 0.4734, 0.2616]], "relaxed_in": "r²SCAN+rVV10", "before_relaxation": {"source": "a measured one from the Crystallography Open Database", "space_group": "P-1", "cell": {"a": 5.753, "b": 9.926, "c": 11.701, "alpha": 90.38, "beta": 99.25, "gamma": 103.29}, "sites": [["C", "2i", 0.0138, 0.1533, 0.1379], ["C", "2i", 0.0481, 0.6671, 0.437], ["C", "2i", 0.0894, 0.8718, 0.6074], ["C", "2i", 0.1176, 0.9879, 0.6964], ["C", "2i", 0.1235, 0.229, 0.4217], ["C", "2i", 0.1428, 0.331, 0.5062], ["C", "2i", 0.1868, 0.3617, 0.9615], ["C", "2i", 0.2003, 0.1575, 0.0774], ["C", "2i", 0.261, 0.7665, 0.4661], ["C", "2i", 0.2785, 0.4475, 0.8749], ["C", "2i", 0.2804, 0.2489, 0.9869], ["C", "2i", 0.2825, 0.8673, 0.552], ["C", "2i", 0.4446, 0.7013, 0.1561], ["C", "2i", 0.4623, 0.4179, 0.817], ["C", "2i", 0.4649, 0.2187, 0.9265], ["H", "2i", 0.0332, 0.5977, 0.3782], ["H", "2i", 0.065, 0.3818, 0.0002], ["H", "2i", 0.0691, 0.0676, 0.6571], ["H", "2i", 0.1008, 0.7907, 0.8715], ["H", "2i", 0.257, 0.228, 0.3835], ["H", "2i", 0.2891, 0.4004, 0.5251], ["H", "2i", 0.2903, 0.0184, 0.7322], ["H", "2i", 0.324, 0.7234, 0.1946], ["H", "2i", 0.3934, 0.7659, 0.4271], ["H", "2i", 0.4314, 0.9341, 0.5731], ["H", "2i", 0.4752, 0.8612, 0.0539], ["O", "2i", 0.3705, 0.6031, 0.754], ["N", "2i", 0.0278, 0.0534, 0.213], ["N", "2i", 0.2143, 0.9965, 0.2019], ["N", "2i", 0.2225, 0.5622, 0.8358], ["N", "2i", 0.3192, 0.0593, 0.119], ["N", "2i", 0.4818, 0.4861, 0.2572]]}}, "measured": ["Measured at 173 K: a = 5.753 Å, b = 9.926 Å, c = 11.701 Å, α = 90.38°, β = 99.25° and γ = 103.29° (Key et al., Acta Crystallographica E, 2012; COD 2236489). The relaxed volume is 5.0% smaller. In the measured cell, the relaxed fractional coordinates put every atom but H within 0.15 Å of its measured place, and every H within 0.22 Å. A measured place of H is often rough, above all where it was found with X-rays, which hardly see H and put it too near the atom that it is bonded to."], "notes_on_the_results": {"notes": ["DFT reaches this structure both by itself and after a learned potential has taken the relaxation's first steps. No distortion of lower symmetry was looked for, except any that an order of spins or orbitals brings, so the crystal may be unstable against one.", "The strongest bonds, judged by their lengths, form separate C₁₅H₁₁ON₅ groups, and the shortest contact between those is H–H at 2.15 Å. Between atoms other than H it is C–O at 3.31 Å.", "No moments survive from a start with parallel spins.", "The band gap is indirect, from the zone-boundary point k = (0.5, 0, 0) to the zone-boundary point k = (−0.5, 0.5, 0.5). The least direct gap lies at the zone-boundary point k = (0.5, 0, 0). Here k is in the reciprocal axes of the conventional cell."]}, "run_times": {"relaxation_and_ground_state": ["The learned potential PET-MAD, first guess at the structure, which DFT may not use (64 atoms): 45 s on 4 vCPUs (AMD EPYC).", "r²SCAN+rVV10 single point, 2 runs (64 atoms, 16 k-points, spin-polarised): 19 to 20 s each on 16 vCPUs (Intel Xeon).", "r²SCAN+rVV10 relaxation, 4 runs (64 atoms): from 14 s (16 k-points, 2 steps) to 79 s (16 k-points, 15 steps) on 16 vCPUs (Intel Xeon), summing to 2.6 min.", "r²SCAN+rVV10 single point with band energies, 2 runs (64 atoms, 16 k-points): 17 s (bands at 29 k-points) and 36 s (bands at 80 k-points) on 16 vCPUs (Intel Xeon).", "Together these used 69 vCPU-minutes."]}}